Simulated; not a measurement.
{"property": "hyperfine couplings of a paramagnetic defect, as ESR and ENDOR would see them", "host": "4H-SiC", "formula": "SiC", "defect": "an interstitial Mo", "symbol": "Mo_i", "charge": 3, "spin_S": "3/2", "method": "Every coupling is calculated by DFT, and not measured, in the plane-wave PAW program VASP 6.6.1 (a patched build), with the tensors as in Szász, Hornos, Marsman and Gali (Phys. Rev. B 88, 075202). Each is under its method's name: the screened hybrid HSE06; DD-PBE0, an unscreened hybrid with a share of 1/ε∞ = 0.151 of exact exchange (with ε∞ from r²SCAN in our DFT code); the meta-GGA r²SCAN; or the GGA PBEsol. With less exact exchange a trapped carrier tends to spread further. The cell has 160 sites, on r²SCAN's lattice from our DFT code, with the Γ point alone, a cutoff of 400 eV and the PAW files C, Mo_sv_GW and Si_GW. The starting structure and the spin came from an earlier search over sites, shapes and spins, in r²SCAN and HSE06 in our DFT code. HSE06 relaxed it at that spin, aiming at forces under 0.05 eV/Å. Each method was then made self-consistent at that one structure and spin, from HSE06's orbitals. To show the one k-point's error, which is probably smaller in the hybrids, PBEsol was also run on a 2×2×2 Monkhorst–Pack mesh. The contact term includes VASP's perturbative term for the core's polarisation at C and Mo, which VASP finds with a GGA's potential in every method. It leaves out the frozen core's polarisation at Si. No zero-field splitting is given, since this method can't give one for spins on heavier atoms or on separate anions. The calculation is scalar-relativistic, with no spin–orbit coupling, and so has no g shift and no orbital term. It has no vibrations either. Nuclear spins, moments and abundances are from EasySpin's table, after Stone (IAEA INDC(NDS)-0658 and 0650).", "lab_check": "For transition-metal guests' own nuclei, the method missed its check against 28 measured couplings: HSE06's median error in a coupling's size was 39%, with 8 within 30%. DD-PBE0's was 39%, r²SCAN's 51% and PBEsol's 48%. Even the 16 d³ and d⁵ ions of V to Fe, which have little orbital moment, were all too small in size in HSE06, by 30 to 57%. The 5 d⁷ and d⁸ ions of Co, Ni and Cu, whose orbital term is left out, were all too large, by 15 to 216%. For nuclei other than transition-metal guests' own, the method passed its check against 73 measured couplings of 45 centres: HSE06's median error in a coupling's size was 7%, with 65 within 30%. DD-PBE0's was 7%, r²SCAN's 10% and PBEsol's 19%. HSE06's median error in 16 measured quadrupole couplings' sizes was 8%, and 58 of 71 centres had the point group of their source's model. Signs weren't checked, and many of the measured values were read from abstracts or from others' tables. Another 8 measured centres have no finished calculation.", "known_error": "In tests in HSE06 on a few centres, the largest coupling of the atom with the most spin changed by up to 7% in a cell twice as large (5 centres, in SiC, AlN, Si₃N₄ and HfO₂), by up to 3% with a higher cutoff and finer grids (9 centres), and by under 1% when relaxed further (10). In the first two of those tests, weaker couplings changed by up to 11% and 6%. All of those were at the Γ point. For five more centres in smaller cells of InGaZnO₄, In₂O₃ and ZnO, three of them at a mean-value point, the higher cutoff and finer grids changed none by over 4%. In narrower gaps the spin reaches further, and the errors are larger: for Se⁺ in Si, in PBEsol, 512 sites on a mesh changed the nearest Si's coupling by about 20%, and a weaker one by over a factor of two. Each PAW file was tested on a few small radicals or free ions, against all-electron X2C in PySCF in the same functional, with the coupling's operator by our own code. Each isotope below has VASP's error in a for the worst test with s-like spin, and for the worst with pure p or d spin, whose a comes from polarisation alone, where there was such a test. Those errors are percentages of the all-electron HSE06 value, and a positive one lies on the side away from zero. With p or d spin, much of r²SCAN's and PBEsol's difference from HSE06 in a is this error in the core's treatment, so b and the atoms' spins compare the functionals more fairly. The field gradients weren't tested in that way. Quadrupole couplings of B, Zn, Ga, Ge and In may be somewhat off. Searching 47 defects again, with three times the random moves, found a state that was over 0.1 eV lower at 5 of their 154 stable charges (3%), all in oxides.", "definitions": "Couplings are for H = S·A·I, with the state's whole spin S, and include the sign of the isotope's magnetic moment. The isotropic part a is the contact term. The axial part b is half of the dipolar principal value of largest size, so an axial tensor has a + 2b along its axis and a − b across it. At g = 2, 28.0 MHz splits a line by 1 mT. Vzz is the electric field gradient's principal value of largest size, and η is |Vxx − Vyy|/|Vzz|. In the methods other than HSE06, b and Vzz are from the principal values whose axes lie nearest to HSE06's. An atom's spin is the net spin, in electrons, of all the space that is nearer to it than to any other atom, so a vacancy's is shared among its neighbours. The parts by angular momentum are those within its PAW sphere, which misses much of a diffuse orbital and can take in some of a neighbour's. Places are in Å from the defect's middle. They and the axes are in the Cartesian frame of the primitive cell below. A small v is a vacancy.", "notes": ["Another state, with S = 1/2, was relaxed too, and in HSE06 lies 0.10 eV above this one, which is too close to tell which is the ground state.", "Spin lies in the d shell of Mo. Except in high-spin d⁵ and octahedral d³, the missing orbital term can change its couplings by up to a factor of three, or even their sign.", "A list of an atom's neighbours stops at twelve, so more can lie within its range of lengths."], "structure_in_HSE06": {"in_words": "One Mo lies between the sites, with 6 C at 2.11 to 2.32 Å and 6 Si at 2.27 to 2.56 Å.", "atoms_as_element_x_y_z_spin": ["Mo 0.00 0.00 0.00 1.54", "C 1.59 0.92 1.03 0.22", "C -1.59 0.92 1.03 0.22", "C 0.00 -1.84 1.03 0.22", "Si -1.75 1.01 -1.03 0.05", "Si 0.00 -2.02 -1.02 0.05", "Si 1.76 1.01 -1.02 0.05", "C 0.00 1.78 -1.49 0.04", "C 1.54 -0.89 -1.49 0.04", "C -1.54 -0.89 -1.49 0.04", "Si 1.64 -0.94 1.72 0.03", "Si 0.00 1.89 1.72 0.03", "Si -1.64 -0.95 1.72 0.03"]}, "spin_on_all_atoms_by_element": {"HSE06": {"C": 1.1, "Mo": 1.54, "Si": 0.35}, "DD-PBE0": {"C": 1.14, "Mo": 1.47, "Si": 0.4}, "r²SCAN": {"C": 1.18, "Mo": 1.46, "Si": 0.36}, "PBEsol": {"C": 1.23, "Mo": 1.27, "Si": 0.49}, "PBEsol on the mesh": {"C": 1.22, "Mo": 1.3, "Si": 0.49}}, "isotopes": {"⁹⁵Mo": {"I": "5/2", "γ/2π_MHz/T": -2.788, "Q_barn": -0.022, "natural_abundance_percent": 15.92, "tests_on_radicals": {"with pure d spin": {"all_electron_a_in_HSE06_MHz": 182, "VASP's_error_percent": {"HSE06": -7, "r²SCAN": -14, "PBEsol": -7}}}}, "²⁹Si": {"I": "1/2", "γ/2π_MHz/T": -8.465, "natural_abundance_percent": 4.6832, "tests_on_radicals": {"with s-like spin": {"all_electron_a_in_HSE06_MHz": -416, "VASP's_error_percent": {"HSE06": 1, "r²SCAN": -5, "PBEsol": 2}}, "with pure p spin": {"all_electron_a_in_HSE06_MHz": -145, "VASP's_error_percent": {"HSE06": 3, "r²SCAN": -15, "PBEsol": 8}}, "VASP's_error_in_b_in_HSE06_percent": -1}}, "¹³C": {"I": "1/2", "γ/2π_MHz/T": 10.708, "natural_abundance_percent": 1.07, "tests_on_radicals": {"with s-like spin": {"all_electron_a_in_HSE06_MHz": 288, "VASP's_error_percent": {"HSE06": 1, "r²SCAN": 9, "PBEsol": 5}}, "with pure p spin": {"all_electron_a_in_HSE06_MHz": 83.2, "VASP's_error_percent": {"HSE06": 5, "r²SCAN": 40, "PBEsol": 19}}, "VASP's_error_in_b_in_HSE06_percent": 3}}}, "about_the_shells": "No symmetry was imposed on the runs. The approximate point group has those of the crystal's operations that keep the nearby atoms within 0.07 Å (0.2 Å in a flexible network, if its bonds match), and the main spins and their couplings within 15%, in HSE06 or on a mesh if one was run. Spins and tensors are averaged over it, since the supercell and its k-point often have less symmetry than the defect. Where they split like nuclei by more than that, the group found is too low. A shell is the nuclei of one element that lie about as far from the defect's middle and whose principal values match within about 5% of the largest, by symmetry or by chance. Its values are their mean, and its place, neighbours and axis are those of one of them. Only the defect's own atoms, those with the most spin and the most strongly coupled are given, and none that lies nearly as close to the defect's image in the next cell. The values are for one frozen structure, whose spin can be gathered on fewer atoms than ESR finds. A real centre that hops or tunnels between like distortions shows their average, and one on another of the host's sites may differ.", "approximate_point_group": "C3v", "shells": [{"nucleus": "⁹⁵Mo", "count": 1, "role": "the defect's own and the one with the most spin in HSE06", "place_Å": "0.00 0.00 0.00", "neighbours": "6 C at 2.11 to 2.32 Å and 6 Si at 2.27 to 2.56 Å", "spin_on_each_atom": {"HSE06": 1.543, "DD-PBE0": 1.465, "r²SCAN": 1.457, "PBEsol": 1.275, "PBEsol on the mesh": 1.297}, "spin_in_its_sphere_in_HSE06": {"s": 0.007, "p": 0.001, "d": 1.387, "f": 0.003}, "isotropic_a_MHz": {"HSE06": 50.1, "DD-PBE0": 45.1, "r²SCAN": 43.8, "PBEsol": 30.5, "PBEsol on the mesh": 31.3}, "core's_part_of_a_in_HSE06_MHz": 10.3, "axial_b_MHz": {"HSE06": -1.78, "DD-PBE0": -1.78, "r²SCAN": -1.78, "PBEsol": -1.71, "PBEsol on the mesh": -1.75}, "principal_values_in_HSE06_MHz": [51.8, 51.8, 46.5], "axis_of_b_in_HSE06": "0.00 0.00 1.00", "quadrupole_coupling_eQVzz/h_MHz": {"HSE06": -1.04, "DD-PBE0": -1.12, "r²SCAN": -0.99, "PBEsol": -1.33, "PBEsol on the mesh": -1.08}, "η_in_HSE06": 0.0}, {"nucleus": "²⁹Si", "count": 3, "place_Å": "0.00 -2.02 -1.02", "from_the_nearest_atom_with_the_most_spin_Å": 2.27, "neighbours": "4 C at 1.76 to 2.06 Å and 1 Mo at 2.27 Å", "spin_on_each_atom": {"HSE06": 0.054, "DD-PBE0": 0.058, "r²SCAN": 0.055, "PBEsol": 0.064, "PBEsol on the mesh": 0.066}, "spin_in_its_sphere_in_HSE06": {"s": -0.004, "p": 0.002, "d": 0.023}, "isotropic_a_MHz": {"HSE06": 13.8, "DD-PBE0": 11.1, "r²SCAN": 10.9, "PBEsol": 4.9, "PBEsol on the mesh": 5.06}, "axial_b_MHz": {"HSE06": 0.7, "DD-PBE0": 0.74, "r²SCAN": 0.73, "PBEsol": 0.8, "PBEsol on the mesh": 0.83}, "principal_values_in_HSE06_MHz": [15.2, 13.4, 12.7], "axis_of_b_in_HSE06": "1.00 0.00 0.00"}, {"nucleus": "¹³C", "count": 3, "place_Å": "1.54 -0.89 3.55", "from_the_nearest_atom_with_the_most_spin_Å": 3.97, "neighbours": "4 Si at 1.84 to 1.90 Å", "spin_on_each_atom": {"HSE06": 0.021, "DD-PBE0": 0.022, "r²SCAN": 0.022, "PBEsol": 0.024, "PBEsol on the mesh": 0.024}, "spin_in_its_sphere_in_HSE06": {"s": 0.002, "p": 0.012}, "isotropic_a_MHz": {"HSE06": 4.66, "DD-PBE0": 4.65, "r²SCAN": 5.13, "PBEsol": 4.66, "PBEsol on the mesh": 4.89}, "core's_part_of_a_in_HSE06_MHz": -0.7, "axial_b_MHz": {"HSE06": 0.9, "DD-PBE0": 0.92, "r²SCAN": 0.94, "PBEsol": 0.94, "PBEsol on the mesh": 0.94}, "principal_values_in_HSE06_MHz": [6.45, 3.8, 3.73], "axis_of_b_in_HSE06": "0.20 -0.11 0.97"}, {"nucleus": "¹³C", "count": 3, "place_Å": "0.00 -1.84 1.03", "from_the_nearest_atom_with_the_most_spin_Å": 2.11, "neighbours": "4 Si at 1.88 to 2.06 Å and 1 Mo at 2.11 Å", "spin_on_each_atom": {"HSE06": 0.219, "DD-PBE0": 0.22, "r²SCAN": 0.224, "PBEsol": 0.222, "PBEsol on the mesh": 0.22}, "spin_in_its_sphere_in_HSE06": {"s": 0.004, "p": 0.105}, "isotropic_a_MHz": {"HSE06": 1.87, "DD-PBE0": 1.1, "r²SCAN": 7.59, "PBEsol": 0.81, "PBEsol on the mesh": 0.76}, "core's_part_of_a_in_HSE06_MHz": -7.71, "axial_b_MHz": {"HSE06": -3.11, "DD-PBE0": -3.12, "r²SCAN": -3.14, "PBEsol": -3.03, "PBEsol on the mesh": -2.97}, "principal_values_in_HSE06_MHz": [6.38, -4.35, 3.57], "axis_of_b_in_HSE06": "0.00 0.98 -0.18"}, {"nucleus": "¹³C", "count": 3, "place_Å": "3.20 1.85 -1.58", "from_the_nearest_atom_with_the_most_spin_Å": 4.02, "neighbours": "4 Si at 1.76 to 1.89 Å", "spin_on_each_atom": {"HSE06": 0.024, "DD-PBE0": 0.025, "r²SCAN": 0.026, "PBEsol": 0.027, "PBEsol on the mesh": 0.026}, "spin_in_its_sphere_in_HSE06": {"s": 0.002, "p": 0.014}, "isotropic_a_MHz": {"HSE06": 3.4, "DD-PBE0": 3.26, "r²SCAN": 4.09, "PBEsol": 2.98, "PBEsol on the mesh": 3.16}, "core's_part_of_a_in_HSE06_MHz": -0.95, "axial_b_MHz": {"HSE06": 1.01, "DD-PBE0": 1.03, "r²SCAN": 1.05, "PBEsol": 1.04, "PBEsol on the mesh": 1.04}, "principal_values_in_HSE06_MHz": [5.42, 2.51, 2.27], "axis_of_b_in_HSE06": "0.74 0.43 -0.51"}, {"nucleus": "²⁹Si", "count": 3, "place_Å": "3.13 1.81 1.65", "from_the_nearest_atom_with_the_most_spin_Å": 3.97, "neighbours": "4 C at 1.87 to 1.88 Å", "spin_on_each_atom": {"HSE06": 0.008, "DD-PBE0": 0.01, "r²SCAN": 0.008, "PBEsol": 0.014, "PBEsol on the mesh": 0.013}, "spin_in_its_sphere_in_HSE06": {"s": -0.002, "p": -0.006, "d": 0.007}, "isotropic_a_MHz": {"HSE06": 5.0, "DD-PBE0": 4.47, "r²SCAN": 4.97, "PBEsol": 3.21, "PBEsol on the mesh": 3.09}, "axial_b_MHz": {"HSE06": 0.16, "DD-PBE0": 0.13, "r²SCAN": 0.12, "PBEsol": 0.07, "PBEsol on the mesh": 0.07}, "principal_values_in_HSE06_MHz": [5.32, 4.85, 4.82], "axis_of_b_in_HSE06": "0.76 0.44 0.48"}, {"nucleus": "²⁹Si", "count": 3, "place_Å": "1.64 -0.94 1.72", "from_the_nearest_atom_with_the_most_spin_Å": 2.55, "neighbours": "4 C at 1.84 to 1.99 Å and 1 Mo at 2.55 Å", "spin_on_each_atom": {"HSE06": 0.026, "DD-PBE0": 0.031, "r²SCAN": 0.026, "PBEsol": 0.04, "PBEsol on the mesh": 0.04}, "spin_in_its_sphere_in_HSE06": {"s": -0.002, "p": -0.008, "d": 0.016}, "isotropic_a_MHz": {"HSE06": 5.1, "DD-PBE0": 3.99, "r²SCAN": 5.03, "PBEsol": 1.17, "PBEsol on the mesh": 0.46}, "axial_b_MHz": {"HSE06": 0.06, "DD-PBE0": 0.09, "r²SCAN": 0.09, "PBEsol": 0.17, "PBEsol on the mesh": 0.18}, "principal_values_in_HSE06_MHz": [5.22, 5.08, 5.0], "axis_of_b_in_HSE06": "-0.01 0.01 1.00"}, {"nucleus": "²⁹Si", "count": 3, "place_Å": "-3.11 -1.80 -0.87", "from_the_nearest_atom_with_the_most_spin_Å": 3.69, "neighbours": "4 C at 1.88 to 1.91 Å", "spin_on_each_atom": {"HSE06": 0.011, "DD-PBE0": 0.012, "r²SCAN": 0.012, "PBEsol": 0.013, "PBEsol on the mesh": 0.012}, "spin_in_its_sphere_in_HSE06": {"s": 0.001, "p": 0.003, "d": 0.002}, "isotropic_a_MHz": {"HSE06": -2.63, "DD-PBE0": -2.87, "r²SCAN": -3.2, "PBEsol": -3.45, "PBEsol on the mesh": -2.5}, "axial_b_MHz": {"HSE06": -0.59, "DD-PBE0": -0.59, "r²SCAN": -0.61, "PBEsol": -0.59, "PBEsol on the mesh": -0.6}, "principal_values_in_HSE06_MHz": [-3.8, -2.12, -1.96], "axis_of_b_in_HSE06": "0.86 0.49 -0.15"}], "agreement_between_methods": {"about": "Each is against HSE06. The overlap is 1 − Σ|s − s′|/Σ(|s| + |s′|) over all atoms, and is 1 where their spins are the same. The counts and the mean are over the shells above that have a principal value of 5 MHz or more in HSE06, and the mean is of the changes' sizes, in the principal value whose axis lies nearest to that of HSE06's largest.", "DD-PBE0": {"overlap_of_the_atoms'_spins": 0.97, "shells_with_the_same_sign_of_a": "7 of 7", "same_strongest_shell": true, "mean_change_in_the_largest_principal_value_percent": 10}, "r²SCAN": {"overlap_of_the_atoms'_spins": 0.97, "shells_with_the_same_sign_of_a": "7 of 7", "same_strongest_shell": true, "mean_change_in_the_largest_principal_value_percent": 21}, "PBEsol": {"overlap_of_the_atoms'_spins": 0.91, "shells_with_the_same_sign_of_a": "7 of 7", "same_strongest_shell": true, "mean_change_in_the_largest_principal_value_percent": 33}}, "host_crystal": {"space_group": "P6_3mc", "primitive_cell_Å": ["3.0779 0.0000 0.0000", "-1.5390 2.6655 0.0000", "0.0000 0.0000 10.0772"], "supercell_matrix": [[0, 4, 0], [2, -1, -1], [-5, -2, 0]], "nearest_image_Å": 12.3}, "run_times": ["a rough start in PBEsol or PBEsol+U, an HSE06 relaxation, and the couplings in HSE06 and then in the three other methods, and in PBEsol on a mesh, in VASP (161 atoms): 6,586 s on 16 vCPUs (AMD EPYC).", "a rough start in PBEsol or PBEsol+U and an HSE06 relaxation of the other state, in VASP (161 atoms): 2,390 s on 16 vCPUs (AMD EPYC)."]}